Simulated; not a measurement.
{"formula": "BiRhO3", "space_group": "R3c", "property": "refractive index and optical absorption", "method": {"name": "r²SCAN by independent particles, moved to HSE06's gap, without excitons, local fields, phonons or spin–orbit coupling", "program": "dft"}, "notes": ["The onsets share the error of HSE06's gap. In our tests on 13 compounds of Ru, Rh or Os without moments, to which it gave under 2.3 eV, HSE06's gap was always wider than the measured one, by 0.35 eV on average.", "The remaining notes are on the crystal's structure and ground state.", "With spin–orbit coupling a gap in r²SCAN is usually too narrow, so it needn't be nearer the real one than the gap without."], "caution": "Some of these results are doubtful; see the notes after them.", "values": {"refractive_index_at_long_wavelengths": 3.01, "electronic_permittivity": 9.03, "refractive_index_at_589_nm": 3.47, "refractive_index_at_589_nm_by_polarisation": {"across c": 3.55, "along c": 3.31}, "birefringence_at_long_wavelengths": 0.134, "birefringence_at_589_nm": 0.244, "abbe_number": null, "onset_of_direct_absorption_at_1_per_μm_eV": 2.4, "onset_above_band_gap_eV": 0.44, "onset_of_direct_absorption_at_10_per_μm_eV": 2.56, "direct_absorption_at_589_nm_per_μm": 0, "efficiency_of_an_ideal_solar_cell_0.5_μm_thick_by_direct_absorption_percent": 11.4}, "structure": {"cell": {"a": 5.692, "c": 13.243}, "sites": [["Bi", "6a", 0, 0, 0], ["Rh", "6a", 0, 0, 0.2323], ["O", "18b", 0.0935, 0.3647, 0.3002]], "relaxed_in": "r²SCAN", "starting_structure": "a calculated one from the Alexandria database"}, "ground_state": {"method": "r²SCAN", "program": "dft", "energy_above_hull_meV_per_atom": 37, "magnetic_order": "none"}, "notes_on_the_results": {"notes": ["The shift to HSE06's gap, of 1.30 eV, is probably set by d or f levels. It would then be false for the other transitions, and this spectrum far from the real one.", "Every transition is moved up by 1.30 eV, which makes the least direct gap 2.36 eV, as in HSE06. The band gap in HSE06 is 1.96 eV, and without phonons nothing is absorbed between the two.", "The transition across r²SCAN's least direct gap, at Γ, is weak: its Kane energy 2|p|²/m is 0.14 eV, as a mean over polarisations (0.21 across c and 0.00 along c). That is summed over the 2 transitions within about 0.03 eV of the lowest. The first transition at that point whose mean Kane energy is 1 eV or more lies 0.86 eV higher.", "Some polarisation reaches 1 per μm at 2.38 eV, and at 2.48 eV all of them do, a spread of 0.10 eV. By axis, it is first reached at 2.38 eV across c and 2.48 eV along c.", "Up to 9 eV, the mean ε₂, smoothed by 0.1 eV, has peaks of 11 at 3.3 eV, 10 at 6.2 eV and 7.3 at 8.3 eV.", "The mean index rises by 1.0835 from 656 to 486 nm, for an Abbe number of 2.3, which doesn't count, since the crystal absorbs at or near those wavelengths.", "Sunlight (AM1.5G) offers 15.5 mA/cm² above the band gap of 1.96 eV, of which a film 500 nm thick on a mirror, with no reflection at its front, absorbs 7.5 by direct transitions. With only the radiative loss of a perfect absorber with that gap, a film's efficiency would be 11.4%. With so indirect a gap a real film also absorbs with a phonon's help, as silicon does, and could be far more efficient. That is as uncertain as the absorption near the edge.", "The shift exceeds the gap that it corrects, so the strength of the absorption near the edge is uncertain. If p, d or f levels of Bi form a band edge, spin–orbit coupling mixes them, which can brighten a weak or forbidden transition, though not one that parity forbids, and can shrink the spread between polarisations.", "Spin–orbit coupling, which is left out, narrows the band gap by 0.13 eV, but hardly changes the least direct one.", "The remaining notes are on the crystal's structure and ground state.", "Another structure of this formula, one built by analogy with a form of CaRhO₃, in space group Cmcm, lies 37 meV per atom below the crystal.", "Another structure of this formula, one from the Materials Project in space group Pnma, lies 12 meV per atom below the crystal.", "In our tests on compounds of Rh, Ir, Pd, Pt or Au with oxygen or a halogen, so narrow a gap in r²SCAN was typically 45 to 65% narrower than HSE06's, which may itself be too wide."], "on_the_method": {"known_error": "In our test on pyrite, in which so large a shift was set by d levels, this method put the edge of absorption over 1 eV too high."}}, "run_times": {"this_property": ["HSE06 single point with band energies (10 atoms, 5×5×5 k-mesh, bands at 4 k-points): 38 s on 16 vCPUs (AMD EPYC).", "r²SCAN single point with independent-particle optics (10 atoms, 7×7×7 k-mesh, 89 bands, k·p interpolation between the k-points): 44 s on 4 vCPUs (Intel Xeon).", "r²SCAN single point with independent-particle optics (10 atoms, 7×7×7 k-mesh, 1 k-point for the optics, 24 empty bands): 17 s on 4 vCPUs (AMD EPYC).", "Together these used 14 vCPU-minutes."]}}